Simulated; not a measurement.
{"material": "amorphous Zr₅₃Ta₄₇ oxide", "family": "optical oxide films and glasses", "design": {"base": "Zr", "second": "Ta", "second_percent": 47, "third": null, "third_percent": 0, "fourth": null, "fourth_percent": 0}, "nominal_atomic_percent": {"O": 69.09, "Ta": 14.53, "Zr": 16.38}, "method": "One cell of this glass, which learned potentials quenched from the melt and DFT then relaxed. One cell's values scatter about the glass's. Springs kept the hot anions from pairing. So fast a quench leaves more disorder than a real glass has, and the composition may really crystallise or unmix. VASP then calculated the cells in r²SCAN+rVV10 at one k-point, without spin. A cell counts as relaxed if no force is over 0.15 eV/Å. A learned potential proposes how the ions follow a strain or a field, and directions in which it slides are pinned. That can leave one cell's modulus a fifth too high. The moduli are Voigt's averages, an upper bound. Neighbours are counted within 1.32 times the cation's usual distance to its three nearest anions, and their means are over the cations. The mean bond length averages each kind of bond's median. The formation energy is from the elements' crystals and molecules, whose runs had their own cutoff and k-meshes, with no correction. The electrons' responses are plain r²SCAN's. The spectrum is of independent electrons on a finer mesh, with the empty bands raised by HSE06's shift. Tauc's line is fitted where α is 30,000 to 200,000 per cm, and no gap is given where it ends well below the cells' lowest transitions. The index is at 633 nm, from ε∞ in a finite field, with that spectrum's dispersion.", "check_against_measurements": {"summary": "Against measurements on dense films and bulk glasses of oxides and oxynitrides, this method's mean error, and its root-mean-square error in a change, were: density 1% low and 5% (45 cases); Young's modulus 18% low and 21% (29 cases); index 1% high and 3% (34 cases); dielectric constant κ 3% low and 37% (76 cases); Tauc gap 13% low and 23% (31 cases, and 1 with no value). Over amorphous materials of all sorts, they were 1% high and 2% for 50 bond lengths, and 1% high and 13% for 53 coordination numbers. No formation energy or thermal conductivity was compared.", "properties": {"density": {"bar": "met", "least_change_taken_as_resolved": "12%"}, "Young's modulus": {"bar": "missed, with an error in a change of 21% (23% among films), against a bar of 11% and 64% for predicting no change", "least_change_taken_as_resolved": "26%"}, "refractive index": {"bar": "missed, with an error in a change of 4.1% among films, against a bar of 3.5% and 19% for predicting no change", "least_change_taken_as_resolved": "7%"}, "dielectric constant κ": {"bar": "missed, with an error in a change of 37% (45% among films), against a bar of 15% and 90% for predicting no change", "least_change_taken_as_resolved": "57%"}, "Tauc gap": {"bar": "missed, with an error in a change of 23%, against a bar of 9% and 39% for predicting no change", "least_change_taken_as_resolved": "26%"}, "mean bond length": {"bar": "missed, with an error in a change of 2.7% among films, against a bar of 2% and 22% for predicting no change", "least_change_taken_as_resolved": "4%"}, "mean coordination number": {"bar": "missed, with an error in a change of 13% (15% among films), against a bar of 10% and 69% for predicting no change", "least_change_taken_as_resolved": "17%"}}}, "known_limit": "In the comparison with measurements, five of nine films with much La or Zr had a calculated κ of 1.6 to 1.8 times the measured one, though two of LaLuO₃ had a third too little. So a rise in κ that comes from adding either may not be real.", "atoms_in_the_cell": {"O": 67, "Ta": 14, "Zr": 16}, "density_g_per_cm3": 6.906, "youngs_modulus_gpa": 127.398, "mean_coordination": 6.3, "mean_bond_length_angstrom": 2.084, "formation_energy_ev_per_atom": -3.34, "static_dielectric_constant": 24.021, "refractive_index": 2.184, "tauc_gap_ev": 4.791, "bulk_modulus_gpa": 92.027, "shear_modulus_gpa": 50.185, "electronic_dielectric_constant": 4.589, "hse06_gap_between_levels_at_gamma_ev": 4.781, "failures": [], "structure_from_the_learned_potential": {"cubic_cell_side_angstrom": 10.738, "positions_angstrom": {"O": [[2.783, 4.741, 7.371], [0.496, 5.538, 9.229], [4.96, 8.905, 10.219], [10.05, 8.475, 8.359], [1.079, 7.267, 6.955], [7.08, 4.446, 1.191], [9.271, 3.666, 10.732], [9.032, 5.589, 3.555], [1.276, 1.652, 6.534], [4.996, 5.719, 6.133], [5.082, 3.132, 0.614], [5.381, 3.149, 3.263], [8.743, 0.012, 5.862], [9.094, 6.575, 0.999], [5.159, 10.721, 4.886], [3.242, 5.347, 10.128], [7.784, 1.21, 1.131], [0.059, 8.572, 10.655], [7.962, 9.173, 0.012], [1.943, 5.538, 5.122], [9.373, 2.724, 6.672], [7.964, 6.064, 5.815], [6.721, 1.151, 6.869], [2.691, 2.934, 4.089], [10.198, 0.57, 10.72], [10.243, 0.416, 8.27], [7.538, 10.15, 3.786], [7.206, 3.753, 5.337], [9.419, 10.316, 2.249], [7.908, 10.324, 8.648], [10.177, 5.124, 6.678], [4.749, 2.771, 5.773], [8.393, 5.558, 8.413], [6.29, 7.997, 4.974], [3.458, 7.79, 5.116], [10.41, 1.007, 3.941], [4.083, 5.362, 3.602], [4.872, 6.412, 1.208], [1.807, 9.848, 8.409], [9.108, 3.187, 2.699], [0.672, 2.964, 8.707], [5.853, 3.945, 8.12], [3.687, 1.276, 7.694], [0.331, 3.628, 4.375], [2.633, 8.03, 0.018], [8.213, 2.445, 8.876], [8.854, 8.302, 5.396], [4.016, 8.802, 2.722], [1.07, 2.279, 1.68], [5.81, 6.86, 9.149], [5.697, 10.299, 1.416], [2.869, 2.807, 9.64], [2.449, 0.387, 4.365], [7.531, 7.83, 7.733], [6.919, 8.015, 2.51], [0.49, 9.315, 4.846], [9.531, 8.09, 3.125], [3.781, 0.964, 2.107], [5.572, 9.546, 7.555], [1.634, 7.036, 2.995], [2.658, 0.482, 10.504], [3.146, 4.196, 1.714], [6.418, 5.729, 3.539], [5.827, 1.509, 9.486], [3.254, 7.24, 8.326], [0.326, 5.236, 1.794], [1.644, 9.526, 1.993]], "Ta": [[4.141, 6.993, 10.198], [5.496, 4.279, 4.911], [9.113, 4.773, 1.535], [2.748, 6.518, 6.418], [1.209, 1.895, 4.76], [2.015, 4.423, 8.987], [6.507, 8.901, 8.953], [7.359, 9.836, 1.829], [7.961, 7.137, 4.009], [5.161, 4.563, 1.866], [9.588, 9.853, 9.778], [5.343, 2.105, 7.792], [8.703, 1.125, 7.454], [9.595, 9.905, 4.207]], "Zr": [[1.844, 4.852, 3.232], [9.669, 3.984, 8.551], [2.189, 9.013, 3.786], [9.467, 7.052, 7.043], [1.875, 1.112, 8.535], [4.933, 7.303, 3.612], [0.116, 7.439, 1.656], [4.207, 1.46, 4.03], [2.906, 2.292, 0.878], [6.655, 9.901, 5.737], [6.574, 5.792, 7.586], [9.947, 1.535, 1.81], [3.557, 9.866, 0.948], [1.372, 8.091, 8.925], [9.222, 4.228, 5.138], [7.077, 2.602, 10.705]]}}, "structure_relaxed_by_dft": {"cubic_cell_side_angstrom": 10.679, "positions_angstrom": {"O": [[2.805, 4.652, 7.326], [0.586, 5.586, 9.181], [4.854, 8.856, 10.156], [9.972, 8.427, 8.29], [1.085, 7.23, 6.885], [7.034, 4.459, 1.128], [9.254, 3.676, 10.642], [8.993, 5.575, 3.494], [1.28, 1.688, 6.524], [4.965, 5.689, 6.139], [5.065, 3.061, 0.635], [5.366, 3.102, 3.258], [8.682, 0.049, 5.79], [9.063, 6.617, 0.99], [5.156, 10.597, 4.875], [3.374, 5.214, 10.091], [7.71, 1.206, 1.129], [0.047, 8.549, 10.569], [7.871, 9.165, 10.65], [1.987, 5.445, 5.111], [9.362, 2.727, 6.602], [7.924, 6.033, 5.746], [6.676, 1.161, 6.832], [2.704, 2.899, 4.052], [10.144, 0.616, 10.632], [10.19, 0.414, 8.191], [7.483, 10.084, 3.751], [7.157, 3.721, 5.333], [9.363, 10.264, 2.198], [7.871, 10.266, 8.544], [10.136, 5.119, 6.613], [4.706, 2.733, 5.772], [8.381, 5.593, 8.361], [6.229, 7.919, 4.909], [3.451, 7.734, 5.101], [10.357, 1.025, 3.9], [4.083, 5.303, 3.605], [4.828, 6.412, 1.276], [1.786, 9.742, 8.401], [9.031, 3.201, 2.661], [0.68, 2.978, 8.721], [5.814, 3.92, 8.142], [3.661, 1.165, 7.649], [0.33, 3.628, 4.319], [2.559, 7.891, 0.079], [8.18, 2.464, 8.799], [8.724, 8.313, 5.353], [3.954, 8.801, 2.732], [1.083, 2.323, 1.69], [5.828, 6.839, 9.168], [5.618, 10.246, 1.376], [2.92, 2.738, 9.544], [2.433, 0.372, 4.386], [7.408, 7.832, 7.591], [6.875, 7.971, 2.45], [0.459, 9.278, 4.892], [9.51, 8.054, 3.13], [3.71, 0.92, 2.114], [5.481, 9.548, 7.548], [1.653, 6.977, 3.051], [2.571, 0.466, 10.491], [3.153, 4.186, 1.707], [6.39, 5.664, 3.497], [5.808, 1.441, 9.441], [3.234, 7.124, 8.32], [0.35, 5.243, 1.747], [1.512, 9.381, 2.047]], "Ta": [[4.123, 6.934, 10.178], [5.441, 4.247, 4.901], [9.093, 4.814, 1.49], [2.763, 6.454, 6.394], [1.207, 1.91, 4.742], [2.067, 4.394, 8.958], [6.447, 8.869, 8.919], [7.304, 9.842, 1.802], [7.906, 7.115, 3.939], [5.161, 4.528, 1.874], [9.535, 9.827, 9.692], [5.274, 2.072, 7.766], [8.638, 1.151, 7.377], [9.538, 9.878, 4.157]], "Zr": [[1.841, 4.809, 3.213], [9.642, 3.987, 8.474], [2.161, 8.957, 3.862], [9.411, 7.038, 6.958], [1.834, 1.064, 8.492], [4.892, 7.258, 3.523], [0.201, 7.471, 1.658], [4.212, 1.394, 4.029], [2.928, 2.28, 0.865], [6.653, 9.761, 5.758], [6.54, 5.767, 7.569], [9.904, 1.569, 1.785], [3.501, 9.79, 0.949], [1.323, 7.97, 8.887], [9.152, 4.218, 5.07], [7.027, 2.607, 10.616]]}}, "run_times": ["melt and quench on the learned potential PET-MAD-S 1.6 (with VASP's single points, to correct its pressure), 6 runs (97 atoms): 6,082 to 6,487 s each on 4 vCPUs (AMD EPYC, Intel Xeon).", "r²SCAN+rVV10 relaxation in VASP, 6 runs (97 atoms): 299 to 1,102 s each on 16 vCPUs (AMD EPYC, Intel Xeon).", "r²SCAN response to a field in VASP, 4 runs (97 atoms): 946 to 2,533 s each on 16 vCPUs (AMD EPYC, Intel Xeon).", "r²SCAN+rVV10 force constants in VASP, 4 runs (97 atoms): 512 to 676 s each on 16 vCPUs (AMD EPYC).", "r²SCAN+rVV10 elastic constants in VASP, 6 runs (97 atoms): 746 to 2,002 s each on 16 vCPUs (AMD EPYC, Intel Xeon).", "HSE06 levels in VASP, 4 runs (97 atoms): 162 to 438 s each on 16 vCPUs (AMD EPYC, Intel Xeon).", "r²SCAN optical spectrum in VASP, 4 runs (97 atoms): 579 to 1,403 s each on 16 vCPUs (AMD EPYC, Intel Xeon)."]}